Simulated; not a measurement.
{"formula": "La2RuIn", "space_group": "Amm2", "property": "orbital make-up of the electronic states", "method": {"name": "r²SCAN, with Löwdin's projections of the states", "program": "our DFT code", "known_error": "In our tests on 61 crystals, our DFT code and VASP agreed within 0.05 eV on a centre and 1 point on a share nine times in ten, but another choice of orbitals often changes a share by 10 to 60% of itself, and typically moves a centre by 0.1 eV, or by 0.3 for an early metal's d and 0.7 for a metal's p."}, "notes": ["Our DFT code projects the states on free atoms' orbitals, made orthogonal by Löwdin's method, and our own script averages over energy, so counts and shares are approximate.", "A shell's centre is the mean energy of the middle 80% of its filled states, over all its element's atoms, and its marks are the means around their 10% and 90% points. Its count includes its share of the bonds, so a formally empty shell has one too.", "Energies are from the Fermi level, and states are counted down to −12 eV, or −17 for La 5d, In 5s and In 5p. A shell may have gaps between its marks, so its centre is a mean and needn't be a level. Weight in a distant band can pull a mark far out, and the centre too.", "Densities of states are of both spins, and are converged to about 5%, except beside narrow peaks and in dips. Those at the Fermi level are averaged over about 0.1 eV, so beside a steep edge they take in its tail.", "The rest of the states lies in shells that aren't named, such as most elements' outer s, or in no orbital, as between the atoms. Most metals' empty p shells aren't projected on, so their neighbours' counts and shares take in part of that weight.", "The d shell of La is wide enough to take in part of the neighbours' states, so its weight in the filled states and at the Fermi level can be too high.", "The f shell of La is empty in the free atom, so its count is mixed in from other states, and its weight in the filled states and at the Fermi level depends much on the projection.", "These states are calculated without spin–orbit coupling, which would split In 5p."], "structure": {"cell": {"a": 3.933, "b": 4.963, "c": 11.426}, "sites": [["La", "2a", 0, 0, 0], ["La", "2b", 0.5, 0, 0.3119], ["Ru", "2a", 0, 0, 0.7948], ["In", "2b", 0.5, 0, 0.6135]], "relaxed_in": "r²SCAN", "starting_structure": "a calculated one from the Alexandria database"}, "values": {"filled_shells": {"La 5d": {"electrons_per_atom": 2.1, "centre_eV": -1.89, "lower_mark_eV": -4.1, "upper_mark_eV": -0.4}, "La 4f": {"electrons_per_atom": 0.2, "centre_eV": -1.74, "lower_mark_eV": -2.8, "upper_mark_eV": -0.4}, "Ru 4d": {"electrons_per_atom": 7.4, "centre_eV": -2.14, "lower_mark_eV": -2.9, "upper_mark_eV": -1.0}, "In 5s": {"electrons_per_atom": 1.2, "centre_eV": -5.61, "lower_mark_eV": -6.3, "upper_mark_eV": -3.3}, "In 5p": {"electrons_per_atom": 2.1, "centre_eV": -1.67, "lower_mark_eV": -3.5, "upper_mark_eV": -0.4}}, "states_at_the_fermi_level_per_eV_per_atom": 0.68, "mean_states_per_eV_per_atom_in_ranges_from_the_fermi_level": {"−1.5 to 0 eV": 0.79, "−0.3 to 0 eV": 0.61, "0 to 0.3 eV": 0.72, "0 to 1.5 eV": 0.91}, "shares_at_the_fermi_level_percent": {"La 5d": 50, "In 5p": 18, "Ru 4d": 13, "La 4f": 5, "In 5s": 1, "the rest": 13}, "states_at_the_fermi_level_per_eV_per_atom_of_its_element": {"La 5d": 0.68, "La 4f": 0.07, "Ru 4d": 0.36, "In 5s": 0.03, "In 5p": 0.48}}, "ground_state": {"method": "r²SCAN", "program": "our DFT code", "energy_above_hull_meV_per_atom": 69, "magnetic_order": "none"}, "notes_on_the_results": {"notes": ["Within 1.5 eV of the Fermi level the density of states, per eV and atom and averaged over about 0.1 eV, is highest (1.60) at the upper end of that range. Within 1.5 eV of the Fermi level it is lowest (0.52) at −0.45 eV.", "The remaining notes are on the crystal's structure and ground state.", "Another structure of this formula, one built by analogy with a form of Ce₂RuAl, in space group P6_3cm, lies 44 meV per atom below the crystal."]}, "run_times": {"this_property": ["Our DFT code, r²SCAN single point with density of states (4 atoms, 576 k-points, 3,825-point k-mesh for the density of states): 38 s on 16 vCPUs (Intel Xeon)."]}}